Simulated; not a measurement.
{"material": "Ni₂Ge on c-BN(110)", "family": "contacts to nitride semiconductors", "design": {"semiconductor": "c-BN", "face": "(110)", "contact": "Ni2Ge"}, "name": "Ni₂Ge on c-BN(110)", "semiconductor": "c-BN", "semiconductor_face": "(110)", "contact": "Ni2Ge", "contact_structure": "Co₂Si type", "contact_space_group": "Pnma", "spin": "none, so any magnetic order is left out", "terminating_element": null, "segregated_element": null, "method": "Periodic cells of alternating semiconductor and contact, each with two interfaces and its own orientation of the contact, which takes the strain. The learned potential PET-MAD chose each cell's endings and arrangement. Our DFT code then relaxed all but the semiconductor's middle in r²SCAN (PAW, 480 eV). A barrier joins r²SCAN's Fermi level to the bulk's HSE06 band edges through the electrostatic potential in that middle, with spin–orbit coupling in the valence edge. It and the interface energy are means of the cell's two interfaces. The interface energy is against the bulk semiconductor and the strained contact, whose strain energy is the learned potential's, at the chemical potentials given, which are in the middle of any range that is left free, and against the pure element for any added atoms. That with no reservoir has each cell at the potentials that favour it least, of those that the two crystals allow. A relaxation has settled once its forces are under 0.12 eV/Å and the next step promises under 0.03 eV, or once they are under 0.35 eV/Å and two steps have gained under 0.03 eV.", "check_against_measurements": {"summary": "This method failed its comparison with measurements on such contacts. Against published electron barriers of 13 contacts on GaN and AlN, it was 1.16 eV off (root mean square), though studies of n-type and p-type layers differ by more than that among themselves. Within one study, the difference between two contacts was 1.00 eV off, which is worse than the 0.42 eV of predicting none. AlGaN₂, BN, most compounds and interface energies are unchecked. That comparison came before the search was made to favour stoichiometric faces, and a rerun of most of its cases was still worse than predicting none. The calculated gaps of GaN and AlN are 3.15 and 5.61 eV, against a measured 3.43 (Liu et al., MRS Proceedings) and 6.02 (Physical Review B 82, 075208, 2010). So these values are this method's, and aren't known to be a real contact's.", "properties": {}}, "notes": ["every interface is clean and at 0 K; the search lets the outer 3 to 4 Å of each crystal mix, which for a reactive metal can take up most or all of the contact, as that may be only 11 Å thick", "the search is short and can miss the lowest arrangement, and the barriers have no image lowering or band bending", "the k-mesh is shifted to leave out the zone's centre, so states at a band's very edge aren't sampled; a negative barrier means that the Fermi level lies in the band, and its size is rough", "VASP supplied the band edges' small steps from the k-mesh to the true extrema, and the spin–orbit shift", "in choosing the cells, any more or less N than a stoichiometric face has was priced at whichever end of the semiconductor's range of chemical potentials favours it least"], "electron_barrier_eV": 2.75, "hole_barrier_eV": 3.03, "hse06_band_gap_eV": 5.78, "interface_energy_J_per_m2": 3.72, "interface_energy_with_no_reservoir_J_per_m2": 3.82, "values_are": "means over the cells", "cells_without_a_result": 0, "barrier_standard_error_eV": 0.16, "barrier_standard_error_is": "from the 0.27 eV by which such a contact's cells usually scatter", "chemical_potentials_against_the_elements_eV": {"B": -1.32, "N": -1.32, "Ni": -0.19, "Ge": -0.39}, "cells": [{"contact_face": "(100)", "contact_strains_percent": [1.2, 0.6], "area_angstrom2": 55.4, "formula": "B84Ge20N84Ni42", "electron_barrier_eV": 2.7, "hole_barrier_eV": 3.08, "interface_energy_J_per_m2": 3.75, "k_mesh": [4, 4, 1], "largest_force_eV_per_angstrom": 0.209, "relaxation_settled": true, "thickest_mixed_layer_angstrom": 0.0, "contact_atoms": 62, "contact_atoms_over_3.6_angstrom_from_the_semiconductors": 40, "structure_from_the_learned_potential": {"lattice_angstrom": [[0.0, 7.227, 0.0], [-7.665, 0.0, 0.0], [-3.206, 1.795, 32.035]], "species": ["Ni", "Ni", "Ni", "Ni", "Ni", "Ni", "Ge", "Ge", "Ge", "Ge", "Ni", "Ni", "Ni", "Ni", "Ni", "N", "N", "N", "N", "N", "N", "B", "B", "B", "B", "B", "B", "N", "N", "N", "N", "B", "B", "B", "B", "B", "N", "N", "B", "N", "N", "N", "N", "B", "B", "N", "B", "N", "B", "B", "B", "N", "N", "N", "B", "B", "N", "N", "N", "B", "B", "B", "B", "N", "N", "N", "N", "N", "N", "B", "B", "B", "B", "B", "B", "N", "N", "N", "N", "N", "N", "B", "B", "B", "B", "B", "B", "N", "N", "N", "N", "N", "N", "B", "B", "B", "B", "B", "B", "N", "N", "N", "N", "N", "N", "B", "B", "B", "B", "B", "B", "N", "N", "N", "N", "N", "N", "B", "B", "B", "B", "B", "B", "N", "N", "N", "N", "N", "N", "B", "B", "B", "B", "B", "B", "B", "N", "B", "B", "N", "B", "N", "B", "B", "N", "N", "N", "B", "B", "B", "B", "N", "N", "B", "N", "N", "B", "N", "N", "B", "N", "N", "B", "B", "B", "B", "N", "B", "N", "N", "N", "B", "B", "B", "B", "B", "B", "N", "N", "N", "N", "N", "N", "Ni", "Ni", "Ni", "Ni", "Ni", "Ge", "Ge", "Ge", "Ge", "Ni", "Ni", "Ni", "Ni", "Ni", "Ni", "Ni", "Ni", "Ge", "Ge", "Ge", "Ge", "Ni", "Ni", "Ni", "Ni", "Ni", "Ni", "Ni", "Ni", "Ge", "Ge", "Ge", "Ge", "Ni", "Ni", "Ni", "Ni", "Ni", "Ni", "Ni", "Ni", "Ge", "Ge", "Ge", "Ge", "Ni", "Ni"], "cartesian_positions_angstrom": [[-4.546, 5.92, -12.4], [-0.567, 5.916, -12.401], [-6.383, 1.404, -11.961], [-2.558, 1.565, -11.948], [-2.555, 4.096, -11.546], [-6.387, 4.067, -11.501], [-2.554, 6.479, -11.041], [-6.387, 6.396, -10.816], [-0.667, 2.822, -10.88], [-4.442, 2.822, -10.876], [-0.662, 0.511, -10.22], [-4.444, 0.509, -10.216], [-0.777, 5.159, -10.094], [-4.334, 5.16, -10.093], [-6.388, 2.239, -9.665], [-3.846, 4.436, -8.305], [-1.257, 4.434, -8.305], [-1.286, 0.829, -8.289], [-3.821, 0.837, -8.29], [-6.387, 0.898, -8.231], [-6.383, 4.44, -8.245], [-5.107, 0.116, -8.18], [0.001, 0.112, -8.18], [-7.628, 3.696, -8.124], [-5.139, 3.696, -8.13], [-2.555, 0.142, -8.099], [-2.552, 3.778, -8.085], [-5.126, 6.29, -7.06], [-2.553, 6.282, -7.064], [-7.655, 6.288, -7.059], [-2.552, 2.692, -7.059], [-3.85, 5.414, -7.031], [-1.274, 1.798, -7.039], [-1.262, 5.412, -7.032], [-3.836, 1.808, -7.043], [-6.389, 5.394, -7.034], [-0.008, 2.67, -7.001], [-5.105, 2.672, -7.007], [-6.387, 1.789, -6.979], [-3.838, 4.516, -5.736], [-1.285, 0.886, -5.751], [-3.83, 0.89, -5.762], [-1.28, 4.506, -5.747], [-5.109, -0.012, -5.73], [0.0, -0.013, -5.73], [-6.392, 4.508, -5.733], [-0.002, 3.609, -5.705], [-6.388, 0.879, -5.727], [-5.112, 3.612, -5.712], [-2.558, -0.008, -5.713], [-2.561, 3.622, -5.712], [0.003, 2.703, -4.462], [-2.556, 2.707, -4.475], [-5.109, 6.32, -4.472], [-3.832, 5.426, -4.451], [-3.836, 1.805, -4.465], [-2.554, 6.32, -4.467], [-5.116, 2.705, -4.467], [-0.012, 6.32, -4.472], [-6.392, 5.421, -4.458], [-1.273, 1.806, -4.458], [-6.389, 1.794, -4.452], [-1.28, 5.416, -4.459], [-1.278, 4.517, -3.194], [-1.278, 0.903, -3.194], [-6.387, 4.517, -3.194], [-6.387, 0.903, -3.194], [-3.832, 4.517, -3.194], [-3.832, 0.903, -3.194], [0.0, 0.0, -3.194], [0.0, 3.613, -3.194], [-5.11, 0.0, -3.194], [-5.11, 3.613, -3.194], [-2.555, 0.0, -3.194], [-2.555, 3.613, -3.194], [0.0, 6.323, -1.916], [0.0, 2.71, -1.916], [-5.11, 6.323, -1.916], [-5.11, 2.71, -1.916], [-2.555, 6.323, -1.916], [-2.555, 2.71, -1.916], [-6.387, 1.807, -1.916], [-6.387, 5.42, -1.916], [-3.832, 1.807, -1.916], [-3.832, 5.42, -1.916], [-1.278, 1.807, -1.916], [-1.278, 5.42, -1.916], [-6.387, 0.903, -0.639], [-6.387, 4.517, -0.639], [-3.832, 0.903, -0.639], [-3.832, 4.517, -0.639], [-1.278, 0.903, -0.639], [-1.278, 4.517, -0.639], [-5.11, 3.613, -0.639], [-5.11, 7.227, -0.639], [-2.555, 3.613, -0.639], [-2.555, 7.227, -0.639], [0.0, 3.613, -0.639], [0.0, 7.227, -0.639], [-5.11, 2.71, 0.639], [-5.11, 6.323, 0.639], [-2.555, 2.71, 0.639], [-2.555, 6.323, 0.639], [-7.665, 2.71, 0.639], [-7.665, 6.323, 0.639], [-3.832, 5.42, 0.639], [-3.832, 1.807, 0.639], [-1.278, 5.42, 0.639], [-1.278, 1.807, 0.639], [-6.387, 5.42, 0.639], [-6.387, 1.807, 0.639], [-3.832, 4.517, 1.916], [-3.832, 0.903, 1.916], [-1.278, 4.517, 1.916], [-1.278, 0.903, 1.916], [-6.387, 4.517, 1.916], [-6.387, 0.903, 1.916], [-2.555, 0.0, 1.916], [-2.555, 3.613, 1.916], [0.0, 0.0, 1.916], [0.0, 3.613, 1.916], [-5.11, 0.0, 1.916], [-5.11, 3.613, 1.916], [-2.555, 6.323, 3.194], [-2.555, 2.71, 3.194], [0.0, 6.323, 3.194], [0.0, 2.71, 3.194], [-5.11, 6.323, 3.194], [-5.11, 2.71, 3.194], [-1.278, 1.807, 3.194], [-1.278, 5.42, 3.194], [-6.387, 1.807, 3.194], [-6.387, 5.42, 3.194], [-3.832, 1.807, 3.194], [-3.832, 5.42, 3.194], [-0.003, -0.005, 4.453], [-1.281, 0.9, 4.461], [-5.109, 3.62, 4.458], [-2.55, 3.62, 4.456], [-6.39, 0.9, 4.465], [-5.108, 0.002, 4.462], [-1.278, 4.522, 4.477], [-0.002, 3.611, 4.461], [-2.554, -0.004, 4.465], [-3.83, 4.521, 4.474], [-3.828, 0.909, 4.48], [-6.388, 4.517, 4.474], [-3.833, 1.822, 5.719], [-3.836, 5.42, 5.722], [-6.387, 1.807, 5.711], [-1.28, 1.801, 5.711], [0.003, 6.31, 5.729], [-0.004, 2.698, 5.736], [-1.275, 5.418, 5.734], [-5.113, 2.714, 5.75], [-2.553, 2.712, 5.747], [-6.387, 5.413, 5.73], [-5.108, 6.316, 5.759], [-2.564, 6.312, 5.763], [-0.001, -0.007, 6.984], [-6.386, 0.878, 7.01], [-1.28, 0.88, 7.016], [-0.005, 3.604, 7.031], [-5.125, 3.618, 7.04], [-2.541, 3.61, 7.041], [-5.122, 0.003, 7.046], [-1.277, 4.491, 7.06], [-2.547, 0.009, 7.044], [-6.398, 4.489, 7.057], [-3.838, 0.887, 7.062], [-3.829, 4.482, 7.067], [-3.834, 1.981, 8.08], [-3.834, 5.572, 8.098], [-6.421, 1.902, 8.131], [-1.242, 1.905, 8.134], [-1.28, 5.543, 8.18], [-6.391, 5.534, 8.186], [-0.0, 6.326, 8.235], [0.002, 2.65, 8.241], [-2.567, 6.263, 8.289], [-5.127, 2.638, 8.308], [-5.105, 6.255, 8.29], [-2.54, 2.633, 8.311], [-0.004, 0.428, 9.673], [-5.616, 3.349, 10.098], [-2.061, 3.347, 10.1], [-1.943, 5.922, 10.224], [-5.735, 5.922, 10.227], [-5.727, 1.01, 10.884], [-1.95, 1.007, 10.884], [-0.006, 4.582, 10.818], [-3.839, 4.665, 11.046], [-0.008, 2.255, 11.507], [-3.838, 2.281, 11.55], [-3.839, 6.975, 11.95], [-0.014, 6.815, 11.968], [-5.829, 4.103, 12.406], [-1.85, 4.105, 12.406], [-5.747, 1.568, 13.199], [-1.933, 1.568, 13.202], [-5.759, 6.392, 13.29], [-1.924, 6.39, 13.3], [-3.841, 2.841, 13.78], [-0.006, 2.864, 13.733], [-3.844, 5.168, 13.878], [-0.007, 5.189, 13.984], [-3.85, 0.44, 14.518], [-0.002, 0.474, 14.503], [-5.753, 3.629, 14.982], [-1.929, 3.641, 14.983], [-5.759, 6.117, 15.668], [-1.928, 6.122, 15.679], [-5.758, 1.261, 15.793], [-1.926, 1.264, 15.745], [-3.843, 4.874, 16.249], [-0.011, 4.878, 16.298], [-3.843, 2.504, 16.373], [-0.008, 2.509, 16.36], [-3.847, 7.241, 17.056], [-0.008, 7.253, 17.056], [-5.754, 4.051, 17.52], [-1.935, 4.083, 17.537], [-5.758, 1.551, 18.164], [-1.929, 1.572, 18.058], [-5.759, 6.45, 18.259], [-1.928, 6.474, 18.307], [-3.842, 2.775, 18.75], [-0.012, 2.773, 18.738], [-3.853, 5.176, 18.843], [-0.001, 5.177, 18.842]]}, "structure_relaxed_in_r2scan": {"lattice_angstrom": [[0.0, 7.227, 0.0], [-7.665, 0.0, 0.0], [-3.179, 1.842, 32.101]], "species": ["Ni", "Ni", "Ni", "Ni", "Ni", "Ni", "Ge", "Ge", "Ge", "Ge", "Ni", "Ni", "Ni", "Ni", "Ni", "N", "N", "N", "N", "N", "N", "B", "B", "B", "B", "B", "B", "N", "N", "N", "N", "B", "B", "B", "B", "B", "N", "N", "B", "N", "N", "N", "N", "B", "B", "N", "B", "N", "B", "B", "B", "N", "N", "N", "B", "B", "N", "N", "N", "B", "B", "B", "B", "N", "N", "N", "N", "N", "N", "B", "B", "B", "B", "B", "B", "N", "N", "N", "N", "N", "N", "B", "B", "B", "B", "B", "B", "N", "N", "N", "N", "N", "N", "B", "B", "B", "B", "B", "B", "N", "N", "N", "N", "N", "N", "B", "B", "B", "B", "B", "B", "N", "N", "N", "N", "N", "N", "B", "B", "B", "B", "B", "B", "N", "N", "N", "N", "N", "N", "B", "B", "B", "B", "B", "B", "B", "N", "B", "B", "N", "B", "N", "B", "B", "N", "N", "N", "B", "B", "B", "B", "N", "N", "B", "N", "N", "B", "N", "N", "B", "N", "N", "B", "B", "B", "B", "N", "B", "N", "N", "N", "B", "B", "B", "B", "B", "B", "N", "N", "N", "N", "N", "N", "Ni", "Ni", "Ni", "Ni", "Ni", "Ge", "Ge", "Ge", "Ge", "Ni", "Ni", "Ni", "Ni", "Ni", "Ni", "Ni", "Ni", "Ge", "Ge", "Ge", "Ge", "Ni", "Ni", "Ni", "Ni", "Ni", "Ni", "Ni", "Ni", "Ge", "Ge", "Ge", "Ge", "Ni", "Ni", "Ni", "Ni", "Ni", "Ni", "Ni", "Ni", "Ge", "Ge", "Ge", "Ge", "Ni", "Ni"], "cartesian_positions_angstrom": [[-4.514, 5.839, -12.464], [-0.608, 5.832, -12.473], [-6.396, 1.318, -12.005], [-2.564, 1.471, -11.966], [-2.561, 4.014, -11.566], [-6.392, 4.04, -11.542], [-2.559, 6.373, -11.011], [-6.394, 6.369, -10.848], [-0.656, 2.79, -10.882], [-4.465, 2.789, -10.877], [-0.686, 0.48, -10.252], [-4.438, 0.473, -10.259], [-0.73, 5.098, -10.124], [-4.387, 5.097, -10.119], [-6.393, 2.272, -9.685], [-3.849, 4.458, -8.3], [-1.262, 4.458, -8.302], [-1.289, 0.86, -8.281], [-3.82, 0.859, -8.281], [-6.386, 0.91, -8.242], [-6.388, 4.479, -8.219], [-5.107, 0.116, -8.205], [-0.002, 0.118, -8.203], [-7.618, 3.685, -8.194], [-5.157, 3.684, -8.195], [-2.554, 0.164, -8.094], [-2.555, 3.799, -8.095], [-5.11, 6.315, -7.054], [-2.554, 6.302, -7.058], [-7.658, 6.314, -7.054], [-2.557, 2.719, -7.057], [-3.847, 5.429, -7.055], [-1.27, 1.833, -7.063], [-1.259, 5.431, -7.056], [-3.844, 1.83, -7.062], [-6.384, 5.422, -7.049], [-0.001, 2.694, -7.014], [-5.112, 2.693, -7.014], [-6.389, 1.805, -7.006], [-3.835, 4.516, -5.748], [-1.278, 0.907, -5.755], [-3.829, 0.903, -5.755], [-1.279, 4.521, -5.747], [-5.107, -0.003, -5.741], [-0.001, -0.001, -5.743], [-6.389, 4.518, -5.73], [0.001, 3.618, -5.735], [-6.386, 0.893, -5.731], [-5.116, 3.615, -5.733], [-2.552, 0.01, -5.732], [-2.555, 3.626, -5.729], [-0.001, 2.706, -4.468], [-2.552, 2.71, -4.472], [-5.107, 6.318, -4.469], [-3.833, 5.42, -4.473], [-3.829, 1.803, -4.474], [-2.554, 6.321, -4.474], [-5.104, 2.703, -4.465], [-0.002, 6.321, -4.471], [-6.388, 5.416, -4.47], [-1.275, 1.805, -4.473], [-6.386, 1.801, -4.466], [-1.275, 5.422, -4.471], [-1.278, 4.517, -3.194], [-1.278, 0.903, -3.194], [-6.387, 4.517, -3.194], [-6.387, 0.903, -3.194], [-3.832, 4.517, -3.194], [-3.832, 0.903, -3.194], [0.0, 0.0, -3.194], [0.0, 3.613, -3.194], [-5.11, 0.0, -3.194], [-5.11, 3.613, -3.194], [-2.555, 0.0, -3.194], [-2.555, 3.613, -3.194], [0.0, 6.323, -1.916], [0.0, 2.71, -1.916], [-5.11, 6.323, -1.916], [-5.11, 2.71, -1.916], [-2.555, 6.323, -1.916], [-2.555, 2.71, -1.916], [-6.387, 1.807, -1.916], [-6.387, 5.42, -1.916], [-3.832, 1.807, -1.916], [-3.832, 5.42, -1.916], [-1.278, 1.807, -1.916], [-1.278, 5.42, -1.916], [-6.387, 0.903, -0.639], [-6.387, 4.517, -0.639], [-3.832, 0.903, -0.639], [-3.832, 4.517, -0.639], [-1.278, 0.903, -0.639], [-1.278, 4.517, -0.639], [-5.11, 3.613, -0.639], [-5.11, 7.227, -0.639], [-2.555, 3.613, -0.639], [-2.555, 7.227, -0.639], [0.0, 3.613, -0.639], [0.0, 7.227, -0.639], [-5.11, 2.71, 0.639], [-5.11, 6.323, 0.639], [-2.555, 2.71, 0.639], [-2.555, 6.323, 0.639], [-7.665, 2.71, 0.639], [-7.665, 6.323, 0.639], [-3.832, 5.42, 0.639], [-3.832, 1.807, 0.639], [-1.278, 5.42, 0.639], [-1.278, 1.807, 0.639], [-6.387, 5.42, 0.639], [-6.387, 1.807, 0.639], [-3.832, 4.517, 1.916], [-3.832, 0.903, 1.916], [-1.278, 4.517, 1.916], [-1.278, 0.903, 1.916], [-6.387, 4.517, 1.916], [-6.387, 0.903, 1.916], [-2.555, 0.0, 1.916], [-2.555, 3.613, 1.916], [0.0, 0.0, 1.916], [0.0, 3.613, 1.916], [-5.11, 0.0, 1.916], [-5.11, 3.613, 1.916], [-2.555, 6.323, 3.194], [-2.555, 2.71, 3.194], [0.0, 6.323, 3.194], [0.0, 2.71, 3.194], [-5.11, 6.323, 3.194], [-5.11, 2.71, 3.194], [-1.278, 1.807, 3.194], [-1.278, 5.42, 3.194], [-6.387, 1.807, 3.194], [-6.387, 5.42, 3.194], [-3.832, 1.807, 3.194], [-3.832, 5.42, 3.194], [0.0, -0.004, 4.464], [-1.279, 0.898, 4.465], [-5.111, 3.616, 4.471], [-2.553, 3.614, 4.473], [-6.386, 0.9, 4.467], [-5.111, -0.002, 4.474], [-1.28, 4.515, 4.473], [0.001, 3.611, 4.472], [-2.554, -0.002, 4.473], [-3.831, 4.517, 4.475], [-3.832, 0.9, 4.472], [-6.384, 4.516, 4.473], [-3.834, 1.823, 5.725], [-3.831, 5.429, 5.736], [-6.39, 1.813, 5.734], [-1.277, 1.81, 5.733], [-0.0, 6.319, 5.73], [-0.002, 2.71, 5.729], [-1.277, 5.421, 5.745], [-5.111, 2.718, 5.75], [-2.555, 2.716, 5.751], [-6.388, 5.422, 5.745], [-5.107, 6.323, 5.753], [-2.556, 6.324, 5.752], [0.0, -0.002, 7.009], [-6.386, 0.884, 7.01], [-1.278, 0.884, 7.011], [0.001, 3.613, 7.049], [-5.127, 3.621, 7.062], [-2.537, 3.62, 7.062], [-5.119, 0.02, 7.062], [-1.274, 4.504, 7.051], [-2.545, 0.019, 7.063], [-6.39, 4.505, 7.051], [-3.832, 0.907, 7.046], [-3.832, 4.489, 7.058], [-3.832, 1.982, 8.092], [-3.831, 5.577, 8.094], [-6.432, 1.873, 8.193], [-1.229, 1.873, 8.195], [-1.277, 5.532, 8.203], [-6.385, 5.531, 8.203], [0.002, 6.326, 8.242], [0.002, 2.668, 8.217], [-2.565, 6.272, 8.28], [-5.123, 2.645, 8.304], [-5.098, 6.272, 8.279], [-2.541, 2.643, 8.303], [0.004, 0.467, 9.682], [-5.659, 3.294, 10.122], [-2.002, 3.293, 10.118], [-1.953, 5.897, 10.255], [-5.7, 5.902, 10.25], [-5.736, 0.987, 10.884], [-1.922, 0.986, 10.88], [0.005, 4.564, 10.839], [-3.83, 4.571, 11.009], [0.002, 2.238, 11.543], [-3.828, 2.213, 11.566], [-3.826, 6.9, 11.96], [0.005, 6.735, 11.997], [-5.786, 4.055, 12.465], [-1.87, 4.06, 12.456], [-5.742, 1.501, 13.222], [-1.914, 1.499, 13.221], [-5.746, 6.332, 13.318], [-1.908, 6.327, 13.32], [-3.828, 2.784, 13.781], [0.004, 2.797, 13.763], [-3.83, 5.104, 13.929], [0.008, 5.111, 14.014], [-3.83, 0.403, 14.518], [0.01, 0.409, 14.523], [-5.741, 3.522, 15.039], [-1.915, 3.528, 15.028], [-5.736, 6.028, 15.689], [-1.915, 6.037, 15.687], [-5.746, 1.168, 15.81], [-1.907, 1.177, 15.778], [-3.823, 4.781, 16.285], [0.003, 4.791, 16.322], [-3.834, 2.413, 16.412], [0.011, 2.424, 16.412], [-3.828, 7.136, 17.06], [0.01, 7.144, 17.072], [-5.738, 4.027, 17.58], [-1.915, 4.034, 17.573], [-5.739, 1.5, 18.166], [-1.912, 1.509, 18.089], [-5.741, 6.404, 18.316], [-1.909, 6.418, 18.335], [-3.824, 2.728, 18.782], [0.005, 2.724, 18.781], [-3.826, 5.121, 18.881], [0.009, 5.119, 18.882]]}}, {"contact_face": "(001)", "contact_strains_percent": [0.2, -4.6], "area_angstrom2": 36.9, "formula": "B60Ge12N60Ni28", "electron_barrier_eV": 2.95, "hole_barrier_eV": 2.83, "interface_energy_J_per_m2": 3.75, "k_mesh": [4, 4, 1], "largest_force_eV_per_angstrom": 0.348, "relaxation_settled": true, "thickest_mixed_layer_angstrom": 0.0, "contact_atoms": 40, "contact_atoms_over_3.6_angstrom_from_the_semiconductors": 24, "structure_from_the_learned_potential": {"lattice_angstrom": [[5.11, 3.613, 0.0], [-5.11, 3.613, 0.0], [0.584, 1.81, 32.399]], "species": ["Ge", "Ge", "Ni", "Ni", "Ni", "Ni", "Ge", "Ge", "Ni", "Ni", "Ni", "Ni", "N", "N", "N", "N", "B", "B", "B", "B", "B", "N", "B", "N", "N", "B", "N", "B", "N", "N", "N", "N", "B", "B", "B", "B", "B", "N", "N", "B", "B", "B", "N", "N", "N", "B", "B", "N", "B", "N", "B", "N", "N", "N", "N", "N", "B", "B", "B", "B", "N", "N", "N", "N", "B", "B", "B", "B", "N", "N", "N", "N", "B", "B", "B", "B", "N", "N", "N", "N", "B", "B", "B", "B", "N", "N", "N", "N", "B", "B", "B", "B", "N", "N", "N", "N", "B", "B", "B", "B", "N", "N", "N", "B", "B", "B", "N", "B", "B", "N", "B", "B", "N", "B", "N", "N", "B", "B", "N", "N", "N", "N", "B", "B", "B", "B", "B", "B", "N", "N", "N", "N", "Ni", "Ni", "Ni", "Ni", "Ge", "Ge", "Ni", "Ni", "Ni", "Ni", "Ge", "Ge", "Ni", "Ni", "Ni", "Ni", "Ge", "Ge", "Ni", "Ni", "Ni", "Ni", "Ge", "Ge", "Ni", "Ni", "Ni", "Ni"], "cartesian_positions_angstrom": [[-1.875, 5.796, -13.902], [-1.875, 2.184, -13.902], [0.496, 2.188, -13.67], [0.496, 5.801, -13.67], [-1.145, 4.001, -12.656], [3.961, 4.001, -12.656], [-3.826, 3.987, -12.272], [1.288, 3.987, -12.271], [-2.483, 2.172, -11.44], [2.628, 2.166, -11.439], [0.023, 2.139, -11.3], [0.024, 5.751, -11.3], [2.55, 2.643, -9.527], [-2.561, 2.644, -9.525], [-0.002, 6.264, -9.485], [-0.004, 2.652, -9.484], [-1.282, 1.914, -9.423], [-1.28, 5.528, -9.427], [1.272, 1.916, -9.416], [1.273, 5.527, -9.417], [2.56, 3.617, -8.317], [1.277, 0.877, -8.315], [-2.552, 3.623, -8.316], [1.28, 4.486, -8.317], [-1.274, 4.488, -8.318], [-0.002, 0.012, -8.3], [3.829, 4.49, -8.31], [0.0, 3.622, -8.298], [2.564, 2.707, -7.024], [-2.546, 2.708, -7.026], [0.013, 6.314, -7.018], [0.0, 2.704, -7.013], [-1.269, 5.418, -7.003], [1.284, 1.811, -6.998], [-1.275, 1.806, -6.996], [1.294, 5.421, -7.004], [-2.548, 3.615, -5.744], [1.281, 4.52, -5.75], [-1.269, 0.895, -5.747], [0.009, 3.611, -5.736], [2.559, 3.615, -5.74], [0.01, -0.005, -5.739], [1.283, 0.902, -5.745], [-1.268, 4.513, -5.747], [-2.544, 2.712, -4.475], [1.293, 5.421, -4.464], [1.291, 1.809, -4.464], [0.009, 2.706, -4.472], [-1.269, 1.806, -4.468], [2.567, 2.71, -4.473], [-1.268, 5.42, -4.465], [0.011, 6.318, -4.471], [1.278, 4.517, -3.194], [-1.278, 4.517, -3.194], [-1.278, 0.903, -3.194], [1.278, 0.903, -3.194], [-2.555, 3.613, -3.194], [0.0, 0.0, -3.194], [0.0, 3.613, -3.194], [2.555, 3.613, -3.194], [-2.555, 2.71, -1.916], [0.0, 6.323, -1.916], [0.0, 2.71, -1.916], [2.555, 2.71, -1.916], [-1.278, 5.42, -1.916], [1.278, 1.807, -1.916], [1.278, 5.42, -1.916], [-1.278, 1.807, -1.916], [-1.278, 4.517, -0.639], [1.278, 0.903, -0.639], [1.278, 4.517, -0.639], [-1.278, 0.903, -0.639], [-5.11, 3.613, -0.639], [2.555, 3.613, -0.639], [-2.555, 3.613, -0.639], [0.0, 3.613, -0.639], [0.0, 6.323, 0.639], [2.555, 2.71, 0.639], [-2.555, 2.71, 0.639], [0.0, 2.71, 0.639], [1.278, 1.807, 0.639], [-1.278, 1.807, 0.639], [-1.278, 5.42, 0.639], [1.278, 5.42, 0.639], [1.278, 0.903, 1.916], [-1.278, 0.903, 1.916], [-1.278, 4.517, 1.916], [1.278, 4.517, 1.916], [2.555, 3.613, 1.916], [0.0, 3.613, 1.916], [-5.11, 3.613, 1.916], [-2.555, 3.613, 1.916], [2.555, 2.71, 3.194], [0.0, 2.71, 3.194], [0.0, 6.323, 3.194], [-2.555, 2.71, 3.194], [-1.278, 1.807, 3.194], [1.278, 5.42, 3.194], [1.278, 1.807, 3.194], [-1.278, 5.42, 3.194], [-1.279, 0.902, 4.478], [-1.28, 4.51, 4.475], [1.283, 0.899, 4.477], [0.0, 3.609, 4.464], [2.555, 3.614, 4.464], [-2.554, 3.606, 4.469], [1.275, 4.512, 4.477], [0.002, 0.005, 4.455], [-1.278, 1.809, 5.736], [-0.0, 2.713, 5.747], [-1.274, 5.427, 5.728], [1.279, 1.808, 5.735], [0.002, 6.334, 5.735], [1.278, 5.425, 5.73], [-2.555, 2.71, 5.756], [2.555, 2.711, 5.748], [0.007, 0.022, 7.026], [0.004, 3.639, 7.029], [-1.276, 0.878, 7.053], [-3.823, 4.491, 7.049], [-1.274, 4.504, 7.048], [1.279, 4.502, 7.048], [-2.546, 3.629, 7.045], [2.552, 3.63, 7.041], [-1.268, 1.928, 8.145], [-1.27, 5.546, 8.147], [1.282, 1.922, 8.157], [1.284, 5.542, 8.158], [0.007, 2.667, 8.212], [0.007, 6.282, 8.213], [2.559, 2.656, 8.253], [-2.546, 2.657, 8.256], [-0.032, 2.143, 10.024], [-0.031, 5.757, 10.024], [2.473, 2.18, 10.172], [-2.636, 2.182, 10.174], [3.816, 3.994, 10.996], [-1.292, 3.995, 10.996], [1.14, 4.006, 11.382], [-3.972, 4.006, 11.382], [-0.504, 2.194, 12.396], [-0.504, 5.807, 12.396], [1.869, 5.803, 12.626], [1.869, 2.189, 12.626], [-1.948, 3.992, 13.489], [3.162, 3.992, 13.489], [-4.498, 3.995, 13.97], [0.612, 3.995, 13.97], [-0.723, 5.798, 14.764], [-0.723, 2.185, 14.764], [2.036, 2.183, 15.046], [-3.074, 2.183, 15.046], [-1.459, 3.991, 16.078], [3.651, 3.991, 16.078], [-3.81, 3.991, 16.361], [1.3, 3.99, 16.361], [-0.036, 5.8, 17.155], [-0.036, 2.187, 17.156], [2.524, 2.184, 17.636], [-2.585, 2.183, 17.637]]}, "structure_relaxed_in_r2scan": {"lattice_angstrom": [[5.11, 3.613, 0.0], [-5.11, 3.613, 0.0], [0.807, 1.805, 32.488]], "species": ["Ge", "Ge", "Ni", "Ni", "Ni", "Ni", "Ge", "Ge", "Ni", "Ni", "Ni", "Ni", "N", "N", "N", "N", "B", "B", "B", "B", "B", "N", "B", "N", "N", "B", "N", "B", "N", "N", "N", "N", "B", "B", "B", "B", "B", "N", "N", "B", "B", "B", "N", "N", "N", "B", "B", "N", "B", "N", "B", "N", "N", "N", "N", "N", "B", "B", "B", "B", "N", "N", "N", "N", "B", "B", "B", "B", "N", "N", "N", "N", "B", "B", "B", "B", "N", "N", "N", "N", "B", "B", "B", "B", "N", "N", "N", "N", "B", "B", "B", "B", "N", "N", "N", "N", "B", "B", "B", "B", "N", "N", "N", "B", "B", "B", "N", "B", "B", "N", "B", "B", "N", "B", "N", "N", "B", "B", "N", "N", "N", "N", "B", "B", "B", "B", "B", "B", "N", "N", "N", "N", "Ni", "Ni", "Ni", "Ni", "Ge", "Ge", "Ni", "Ni", "Ni", "Ni", "Ge", "Ge", "Ni", "Ni", "Ni", "Ni", "Ge", "Ge", "Ni", "Ni", "Ni", "Ni", "Ge", "Ge", "Ni", "Ni", "Ni", "Ni"], "cartesian_positions_angstrom": [[-1.934, 5.866, -13.93], [-1.935, 2.253, -13.93], [0.436, 2.237, -13.701], [0.436, 5.85, -13.701], [-1.168, 4.068, -12.689], [3.941, 4.068, -12.688], [-3.825, 4.041, -12.307], [1.286, 4.041, -12.307], [-2.478, 2.224, -11.461], [2.632, 2.223, -11.462], [0.038, 2.182, -11.322], [0.038, 5.795, -11.323], [2.555, 2.658, -9.522], [-2.558, 2.658, -9.52], [-0.001, 6.282, -9.481], [-0.001, 2.668, -9.48], [-1.277, 1.926, -9.441], [-1.276, 5.539, -9.441], [1.276, 1.931, -9.428], [1.274, 5.543, -9.426], [2.56, 3.631, -8.335], [1.283, 0.89, -8.317], [-2.551, 3.63, -8.332], [1.283, 4.502, -8.314], [-1.277, 4.501, -8.318], [0.004, 0.024, -8.318], [3.836, 4.499, -8.32], [0.002, 3.639, -8.318], [2.561, 2.718, -7.02], [-2.553, 2.714, -7.018], [0.0, 6.332, -7.011], [0.009, 2.717, -7.013], [-1.275, 5.427, -7.014], [1.286, 1.816, -7.014], [-1.272, 1.821, -7.023], [1.278, 5.432, -7.014], [-2.558, 3.616, -5.747], [1.289, 4.514, -5.749], [-1.276, 0.912, -5.752], [0.006, 3.616, -5.746], [2.566, 3.61, -5.742], [-0.005, -0.001, -5.74], [1.272, 0.904, -5.745], [-1.278, 4.512, -5.746], [-2.554, 2.713, -4.469], [1.283, 5.419, -4.471], [1.277, 1.81, -4.468], [0.0, 2.714, -4.468], [-1.277, 1.81, -4.469], [2.556, 2.708, -4.464], [-1.274, 5.422, -4.472], [0.007, 6.322, -4.463], [1.278, 4.517, -3.194], [-1.278, 4.517, -3.194], [-1.278, 0.903, -3.194], [1.278, 0.903, -3.194], [-2.555, 3.613, -3.194], [0.0, 0.0, -3.194], [0.0, 3.613, -3.194], [2.555, 3.613, -3.194], [-2.555, 2.71, -1.916], [0.0, 6.323, -1.916], [0.0, 2.71, -1.916], [2.555, 2.71, -1.916], [-1.278, 5.42, -1.916], [1.278, 1.807, -1.916], [1.278, 5.42, -1.916], [-1.278, 1.807, -1.916], [-1.278, 4.517, -0.639], [1.278, 0.903, -0.639], [1.278, 4.517, -0.639], [-1.278, 0.903, -0.639], [-5.11, 3.613, -0.639], [2.555, 3.613, -0.639], [-2.555, 3.613, -0.639], [0.0, 3.613, -0.639], [0.0, 6.323, 0.639], [2.555, 2.71, 0.639], [-2.555, 2.71, 0.639], [0.0, 2.71, 0.639], [1.278, 1.807, 0.639], [-1.278, 1.807, 0.639], [-1.278, 5.42, 0.639], [1.278, 5.42, 0.639], [1.278, 0.903, 1.916], [-1.278, 0.903, 1.916], [-1.278, 4.517, 1.916], [1.278, 4.517, 1.916], [2.555, 3.613, 1.916], [0.0, 3.613, 1.916], [-5.11, 3.613, 1.916], [-2.555, 3.613, 1.916], [2.555, 2.71, 3.194], [0.0, 2.71, 3.194], [0.0, 6.323, 3.194], [-2.555, 2.71, 3.194], [-1.278, 1.807, 3.194], [1.278, 5.42, 3.194], [1.278, 1.807, 3.194], [-1.278, 5.42, 3.194], [-1.28, 0.903, 4.471], [-1.27, 4.519, 4.474], [1.274, 0.898, 4.469], [0.005, 3.614, 4.47], [2.552, 3.614, 4.473], [-2.55, 3.62, 4.469], [1.278, 4.522, 4.476], [-0.004, -0.005, 4.474], [-1.275, 1.82, 5.735], [0.004, 2.718, 5.741], [-1.285, 5.432, 5.739], [1.277, 1.812, 5.736], [0.001, 6.319, 5.741], [1.287, 5.432, 5.745], [-2.55, 2.721, 5.742], [2.548, 2.718, 5.75], [0.004, 0.023, 7.041], [0.0, 3.64, 7.046], [-1.273, 0.889, 7.035], [-3.83, 4.501, 7.04], [-1.279, 4.502, 7.038], [1.278, 4.5, 7.042], [-2.557, 3.632, 7.059], [2.556, 3.637, 7.062], [-1.274, 1.932, 8.148], [-1.273, 5.546, 8.149], [1.279, 1.928, 8.163], [1.278, 5.541, 8.164], [0.002, 2.669, 8.208], [0.003, 6.284, 8.208], [2.558, 2.662, 8.247], [-2.553, 2.662, 8.248], [-0.046, 2.183, 10.048], [-0.045, 5.796, 10.048], [2.471, 2.225, 10.186], [-2.639, 2.225, 10.186], [3.813, 4.042, 11.029], [-1.297, 4.042, 11.029], [1.156, 4.068, 11.411], [-3.954, 4.068, 11.411], [-0.465, 2.237, 12.424], [-0.465, 5.85, 12.424], [1.904, 5.866, 12.654], [1.904, 2.253, 12.654], [-1.9, 4.056, 13.496], [3.21, 4.056, 13.496], [-4.445, 4.046, 14.043], [0.665, 4.046, 14.043], [-0.664, 5.857, 14.8], [-0.664, 2.244, 14.8], [2.107, 2.244, 15.082], [-3.003, 2.244, 15.082], [-1.338, 4.051, 16.129], [3.772, 4.051, 16.129], [-3.677, 4.05, 16.412], [1.433, 4.05, 16.412], [0.105, 5.853, 17.166], [0.105, 2.24, 17.166], [2.673, 2.247, 17.712], [-2.437, 2.247, 17.712]]}}, {"contact_face": "(010)", "contact_strains_percent": [0.6, 0.2], "area_angstrom2": 36.9, "formula": "B64Ge16N64Ni30", "electron_barrier_eV": 2.59, "hole_barrier_eV": 3.2, "interface_energy_J_per_m2": 3.66, "k_mesh": [6, 4, 1], "largest_force_eV_per_angstrom": 0.179, "relaxation_settled": true, "thickest_mixed_layer_angstrom": 0.0, "contact_atoms": 46, "contact_atoms_over_3.6_angstrom_from_the_semiconductors": 36, "structure_from_the_learned_potential": {"lattice_angstrom": [[5.11, 0.0, 0.0], [0.0, 7.227, 0.0], [-0.06, -1.809, 35.906]], "species": ["Ni", "Ni", "Ni", "Ge", "Ni", "Ge", "Ge", "Ni", "Ge", "Ni", "Ni", "N", "B", "N", "N", "N", "B", "B", "B", "N", "B", "N", "N", "N", "B", "B", "B", "N", "N", "N", "N", "B", "B", "B", "B", "B", "B", "N", "B", "B", "N", "N", "N", "N", "B", "N", "B", "N", "N", "B", "B", "N", "N", "N", "N", "B", "B", "B", "B", "N", "N", "N", "N", "B", "B", "B", "B", "N", "N", "N", "N", "B", "B", "B", "B", "N", "N", "N", "N", "B", "B", "B", "B", "N", "N", "N", "N", "B", "B", "B", "B", "N", "N", "N", "N", "B", "B", "B", "B", "B", "N", "N", "B", "N", "N", "B", "B", "N", "N", "N", "B", "B", "B", "N", "B", "B", "B", "B", "B", "N", "N", "N", "N", "B", "B", "N", "B", "B", "N", "N", "N", "B", "B", "B", "N", "N", "N", "B", "N", "Ni", "Ni", "Ge", "Ni", "Ge", "Ge", "Ni", "Ge", "Ni", "Ni", "Ni", "Ni", "Ni", "Ni", "Ge", "Ge", "Ni", "Ni", "Ni", "Ge", "Ni", "Ni", "Ge", "Ni", "Ni", "Ni", "Ge", "Ge", "Ni", "Ni", "Ni", "Ge", "Ni", "Ni", "Ge"], "cartesian_positions_angstrom": [[3.728, 7.121, -13.419], [1.162, 4.627, -13.302], [4.288, 2.465, -13.253], [3.508, 4.811, -13.187], [1.74, 2.023, -13.14], [0.95, 7.01, -13.11], [3.444, 1.046, -11.496], [2.347, 6.131, -11.454], [0.323, 3.403, -11.445], [4.881, 5.663, -11.383], [2.7, 3.557, -11.353], [0.027, 2.612, -9.564], [3.819, 1.8, -9.546], [2.557, 2.674, -9.539], [2.538, 6.249, -9.512], [5.091, 6.266, -9.509], [3.825, 5.5, -9.447], [1.258, 5.533, -9.407], [1.307, 1.958, -9.304], [3.826, 0.872, -8.303], [5.095, 0.002, -8.307], [3.831, 4.462, -8.318], [1.269, 4.471, -8.308], [1.286, 0.872, -8.309], [2.563, -0.016, -8.3], [2.556, 3.605, -8.287], [-0.003, 3.602, -8.292], [5.111, 6.312, -7.023], [2.555, 6.298, -7.022], [2.552, 2.7, -7.008], [-0.0, 2.697, -7.02], [3.83, 1.795, -7.007], [3.838, 5.409, -7.003], [1.274, 5.41, -6.994], [1.278, 1.809, -6.97], [-0.003, 3.613, -5.736], [5.11, -0.006, -5.737], [3.831, 4.512, -5.753], [2.557, 3.611, -5.731], [2.561, -0.01, -5.741], [1.276, 4.51, -5.742], [3.833, 0.894, -5.749], [1.281, 0.895, -5.74], [5.11, 2.708, -4.471], [3.834, 1.807, -4.47], [5.107, 6.315, -4.47], [3.831, 5.415, -4.467], [2.552, 6.316, -4.472], [2.555, 2.707, -4.468], [1.275, 5.416, -4.46], [1.279, 1.81, -4.459], [3.832, 4.517, -3.194], [3.832, 0.903, -3.194], [1.278, 4.517, -3.194], [1.278, 0.903, -3.194], [0.0, 0.0, -3.194], [0.0, 3.613, -3.194], [2.555, 0.0, -3.194], [2.555, 3.613, -3.194], [0.0, 6.323, -1.916], [0.0, 2.71, -1.916], [2.555, 6.323, -1.916], [2.555, 2.71, -1.916], [1.278, 1.807, -1.916], [1.278, 5.42, -1.916], [3.832, 1.807, -1.916], [3.832, 5.42, -1.916], [1.278, 0.903, -0.639], [1.278, 4.517, -0.639], [3.832, 0.903, -0.639], [3.832, 4.517, -0.639], [2.555, 3.613, -0.639], [2.555, 7.227, -0.639], [5.11, 3.613, -0.639], [5.11, 7.227, -0.639], [2.555, 2.71, 0.639], [2.555, 6.323, 0.639], [0.0, 2.71, 0.639], [0.0, 6.323, 0.639], [3.832, 5.42, 0.639], [3.832, 1.807, 0.639], [1.278, 5.42, 0.639], [1.278, 1.807, 0.639], [3.832, 4.517, 1.916], [3.832, 0.903, 1.916], [1.278, 4.517, 1.916], [1.278, 0.903, 1.916], [0.0, 0.0, 1.916], [0.0, 3.613, 1.916], [2.555, 0.0, 1.916], [2.555, 3.613, 1.916], [0.0, 6.323, 3.194], [0.0, 2.71, 3.194], [2.555, 6.323, 3.194], [2.555, 2.71, 3.194], [1.278, 1.807, 3.194], [1.278, 5.42, 3.194], [3.832, 1.807, 3.194], [3.832, 5.42, 3.194], [5.113, 3.616, 4.461], [3.837, 0.9, 4.47], [3.835, 4.518, 4.467], [2.556, 0.002, 4.469], [1.274, 0.9, 4.468], [1.28, 4.517, 4.473], [0.002, -0.003, 4.465], [2.559, 3.614, 4.466], [5.11, 2.702, 5.74], [2.561, 6.315, 5.749], [0.009, 6.314, 5.745], [1.288, 5.42, 5.737], [3.839, 5.418, 5.734], [3.834, 1.8, 5.74], [2.558, 2.703, 5.746], [1.281, 1.803, 5.737], [5.117, 3.611, 6.972], [0.007, -0.007, 6.997], [2.561, -0.008, 7.0], [2.557, 3.596, 7.01], [3.835, 4.5, 7.006], [1.282, 4.506, 7.02], [3.838, 0.888, 7.022], [1.283, 0.893, 7.022], [1.284, 5.406, 8.298], [3.831, 5.41, 8.286], [2.568, 2.684, 8.306], [3.832, 1.799, 8.303], [1.304, 1.809, 8.313], [5.118, 6.278, 8.313], [5.112, 2.676, 8.312], [2.556, 6.273, 8.316], [5.09, 3.76, 9.309], [0.024, 0.114, 9.41], [2.565, 0.084, 9.45], [1.297, 0.848, 9.516], [3.856, 0.832, 9.514], [3.844, 4.487, 9.541], [2.583, 3.611, 9.55], [1.259, 4.418, 9.571], [3.686, 5.371, 11.358], [1.527, 0.244, 11.392], [0.955, 5.214, 11.448], [4.058, 0.71, 11.459], [2.942, 2.85, 11.496], [0.341, 1.596, 13.11], [4.648, 3.828, 13.144], [2.889, 6.62, 13.193], [2.1, 4.272, 13.255], [0.122, 6.434, 13.308], [2.67, 1.705, 13.423], [1.638, 0.165, 15.17], [4.22, 0.729, 15.179], [3.554, 5.46, 15.127], [0.779, 5.072, 15.118], [3.392, 3.102, 15.124], [0.977, 2.711, 15.092], [4.683, 3.813, 17.009], [0.19, 6.335, 17.022], [2.962, 6.697, 17.033], [2.124, 4.36, 17.0], [2.743, 1.832, 16.999], [0.409, 1.47, 17.015], [1.649, 0.2, 18.901], [4.208, 0.745, 18.909], [3.59, 5.443, 18.911], [0.814, 5.082, 18.894], [3.371, 3.082, 18.878], [1.033, 2.721, 18.888], [4.695, 3.772, 20.738], [0.244, 6.322, 20.817], [2.941, 6.714, 20.788], [2.113, 4.342, 20.729], [2.778, 1.846, 20.783], [0.443, 1.456, 20.792]]}, "structure_relaxed_in_r2scan": {"lattice_angstrom": [[5.11, 0.0, 0.0], [0.0, 7.227, 0.0], [-0.128, -1.8, 35.944]], "species": ["Ni", "Ni", "Ni", "Ge", "Ni", "Ge", "Ge", "Ni", "Ge", "Ni", "Ni", "N", "B", "N", "N", "N", "B", "B", "B", "N", "B", "N", "N", "N", "B", "B", "B", "N", "N", "N", "N", "B", "B", "B", "B", "B", "B", "N", "B", "B", "N", "N", "N", "N", "B", "N", "B", "N", "N", "B", "B", "N", "N", "N", "N", "B", "B", "B", "B", "N", "N", "N", "N", "B", "B", "B", "B", "N", "N", "N", "N", "B", "B", "B", "B", "N", "N", "N", "N", "B", "B", "B", "B", "N", "N", "N", "N", "B", "B", "B", "B", "N", "N", "N", "N", "B", "B", "B", "B", "B", "N", "N", "B", "N", "N", "B", "B", "N", "N", "N", "B", "B", "B", "N", "B", "B", "B", "B", "B", "N", "N", "N", "N", "B", "B", "N", "B", "B", "N", "N", "N", "B", "B", "B", "N", "N", "N", "B", "N", "Ni", "Ni", "Ge", "Ni", "Ge", "Ge", "Ni", "Ge", "Ni", "Ni", "Ni", "Ni", "Ni", "Ni", "Ge", "Ge", "Ni", "Ni", "Ni", "Ge", "Ni", "Ni", "Ge", "Ni", "Ni", "Ni", "Ge", "Ge", "Ni", "Ni", "Ni", "Ge", "Ni", "Ni", "Ge"], "cartesian_positions_angstrom": [[3.758, 7.154, -13.418], [1.189, 4.559, -13.337], [4.318, 2.515, -13.265], [3.515, 4.846, -13.2], [1.772, 1.94, -13.099], [0.95, 6.938, -13.157], [3.483, 1.088, -11.514], [2.378, 6.211, -11.485], [0.376, 3.397, -11.453], [4.886, 5.632, -11.39], [2.734, 3.656, -11.335], [0.045, 2.629, -9.577], [3.83, 1.814, -9.577], [2.562, 2.691, -9.552], [2.526, 6.286, -9.509], [5.091, 6.286, -9.512], [3.814, 5.508, -9.5], [1.253, 5.546, -9.443], [1.315, 1.967, -9.319], [3.834, 0.903, -8.305], [5.093, 0.018, -8.333], [3.834, 4.485, -8.328], [1.271, 4.495, -8.317], [1.285, 0.899, -8.303], [2.564, 0.015, -8.322], [2.562, 3.622, -8.312], [-0.0, 3.615, -8.32], [5.11, 6.329, -7.02], [2.557, 6.326, -7.021], [2.555, 2.715, -7.01], [-0.0, 2.71, -7.02], [3.83, 1.806, -7.025], [3.835, 5.424, -7.03], [1.276, 5.431, -7.022], [1.281, 1.819, -6.992], [-0.002, 3.617, -5.745], [5.108, -0.003, -5.745], [3.833, 4.522, -5.751], [2.557, 3.617, -5.741], [2.558, -0.001, -5.746], [1.277, 4.519, -5.752], [3.834, 0.901, -5.748], [1.277, 0.901, -5.745], [5.111, 2.709, -4.469], [3.833, 1.805, -4.471], [5.109, 6.321, -4.468], [3.832, 5.42, -4.469], [2.555, 6.322, -4.47], [2.555, 2.708, -4.466], [1.277, 5.419, -4.471], [1.277, 1.806, -4.467], [3.832, 4.517, -3.194], [3.832, 0.903, -3.194], [1.278, 4.517, -3.194], [1.278, 0.903, -3.194], [0.0, 0.0, -3.194], [0.0, 3.613, -3.194], [2.555, 0.0, -3.194], [2.555, 3.613, -3.194], [0.0, 6.323, -1.916], [0.0, 2.71, -1.916], [2.555, 6.323, -1.916], [2.555, 2.71, -1.916], [1.278, 1.807, -1.916], [1.278, 5.42, -1.916], [3.832, 1.807, -1.916], [3.832, 5.42, -1.916], [1.278, 0.903, -0.639], [1.278, 4.517, -0.639], [3.832, 0.903, -0.639], [3.832, 4.517, -0.639], [2.555, 3.613, -0.639], [2.555, 7.227, -0.639], [5.11, 3.613, -0.639], [5.11, 7.227, -0.639], [2.555, 2.71, 0.639], [2.555, 6.323, 0.639], [0.0, 2.71, 0.639], [0.0, 6.323, 0.639], [3.832, 5.42, 0.639], [3.832, 1.807, 0.639], [1.278, 5.42, 0.639], [1.278, 1.807, 0.639], [3.832, 4.517, 1.916], [3.832, 0.903, 1.916], [1.278, 4.517, 1.916], [1.278, 0.903, 1.916], [0.0, 0.0, 1.916], [0.0, 3.613, 1.916], [2.555, 0.0, 1.916], [2.555, 3.613, 1.916], [0.0, 6.323, 3.194], [0.0, 2.71, 3.194], [2.555, 6.323, 3.194], [2.555, 2.71, 3.194], [1.278, 1.807, 3.194], [1.278, 5.42, 3.194], [3.832, 1.807, 3.194], [3.832, 5.42, 3.194], [5.112, 3.615, 4.465], [3.833, 0.905, 4.472], [3.833, 4.515, 4.465], [2.556, 0.002, 4.467], [1.278, 0.902, 4.467], [1.278, 4.519, 4.472], [-0.0, 0.002, 4.469], [2.554, 3.613, 4.47], [5.112, 2.711, 5.743], [2.557, 6.328, 5.748], [-0.0, 6.324, 5.748], [1.282, 5.426, 5.748], [3.831, 5.421, 5.741], [3.832, 1.806, 5.749], [2.553, 2.706, 5.745], [1.278, 1.802, 5.746], [5.109, 3.627, 6.991], [0.004, 0.012, 7.016], [2.552, 0.004, 7.027], [2.557, 3.614, 7.021], [3.834, 4.522, 7.012], [1.279, 4.52, 7.024], [3.83, 0.905, 7.023], [1.279, 0.911, 7.025], [1.278, 5.428, 8.321], [3.828, 5.43, 8.313], [2.555, 2.714, 8.303], [3.824, 1.824, 8.322], [1.296, 1.83, 8.335], [5.115, 6.308, 8.315], [5.103, 2.709, 8.304], [2.556, 6.295, 8.328], [5.073, 3.778, 9.32], [0.026, 0.13, 9.443], [2.576, 0.091, 9.5], [1.299, 0.868, 9.511], [3.864, 0.87, 9.51], [3.827, 4.502, 9.554], [2.558, 3.626, 9.576], [1.233, 4.441, 9.577], [3.656, 5.469, 11.336], [1.507, 0.215, 11.391], [0.904, 5.207, 11.454], [4.016, 0.798, 11.486], [2.908, 2.899, 11.513], [0.336, 1.523, 13.157], [4.622, 3.75, 13.095], [2.88, 6.659, 13.2], [2.077, 4.328, 13.266], [0.096, 6.371, 13.338], [2.639, 1.74, 13.419], [1.609, 0.115, 15.166], [4.183, 0.781, 15.19], [3.506, 5.477, 15.13], [0.731, 5.033, 15.138], [3.345, 3.124, 15.134], [0.95, 2.688, 15.109], [4.649, 3.751, 17.022], [0.151, 6.305, 17.033], [2.941, 6.717, 17.041], [2.088, 4.407, 17.027], [2.711, 1.85, 17.018], [0.398, 1.439, 17.029], [1.622, 0.139, 18.922], [4.182, 0.794, 18.916], [3.56, 5.463, 18.926], [0.763, 5.052, 18.915], [3.33, 3.104, 18.903], [1.009, 2.692, 18.911], [4.66, 3.729, 20.778], [0.209, 6.301, 20.834], [2.925, 6.737, 20.81], [2.087, 4.394, 20.754], [2.763, 1.864, 20.814], [0.428, 1.421, 20.807]]}}], "notes_on_the_results": {"notes": ["the search could add or remove atoms at the chemical potentials given, as if from a reservoir, and the interface energy includes what that gained; had the two crystals been their only source, with pure elements left over, the same cells would give 3.82 J/m², or less if those elements reacted in turn"]}, "run_times": ["structure search with the learned potential PET-MAD, 4 runs (160 to 255 atoms): 1,362 to 2,411 s each on 16 vCPUs (AMD EPYC).", "r²SCAN relaxation in our DFT code, 3 runs (160 to 230 atoms): 164 to 675 s each on 16 vCPUs (AMD EPYC).", "r²SCAN single point in our DFT code (230 atoms): 2,420 s on 16 vCPUs (AMD EPYC).", "r²SCAN single point in our DFT code, 2 runs (160 to 174 atoms): 81 to 173 s each on 16 vCPUs (AMD EPYC)."]}